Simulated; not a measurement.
{"formula": "TaO2", "space_group": "P2_1/c", "property": "effective masses", "method": {"name": "r²SCAN without spin–orbit coupling or phonons, as the bare bands' conductivity masses, averaged over each edge's carriers at 300 K", "program": "The DFT code and BoltzTraP2 26.3.1"}, "notes": ["A carrier's mass is the harmonic mean over directions.", "The distance to the next band is the least at one k-point, among the states within 0.1 eV of the edge.", "Coordinates of k are in the reciprocal axes of the conventional cell."], "caution": "Some of these results are doubtful; see the notes after them.", "structure": {"cell": {"a": 5.687, "b": 4.851, "c": 5.69, "beta": 116.92}, "sites": [["Ta", "4e", 0.2314, 0.0211, 0.2188], ["O", "4e", 0.126, 0.7295, 0.4047], ["O", "4e", 0.4053, 0.1982, 0.6078]], "relaxed_in": "r²SCAN", "starting_structure": "a calculated one from the Open Quantum Materials Database"}, "values": {"electron_mass_mₑ": 0.53, "electron_masses_by_direction_mₑ": {"along b": 0.42, "at 18° from a": 0.44, "at 18° from the normal to the ab plane": 1.0}, "electron_density_of_states_mass_mₑ": 0.74, "effective_density_of_conduction_states_at_300_K_per_cm3": 1.6e+19, "conduction_bottom_at": "Γ", "distance_to_the_next_conduction_band_eV": 0.0, "hole_mass_mₑ": 1.8, "hole_masses_by_direction_mₑ": {"at 5° from [101]": 0.96, "at 5° from [10−1]": 2.8, "along b": 3.5}, "hole_density_of_states_mass_mₑ": 1.9, "effective_density_of_valence_states_at_300_K_per_cm3": 6.7e+19, "valence_top_at": "zone-boundary point k = (0.5, 0, 0)", "distance_to_the_next_valence_band_eV": 0.38}, "ground_state": {"method": "r²SCAN", "program": "dft", "energy_above_hull_meV_per_atom": 40, "magnetic_order": "none"}, "notes_on_the_results": {"notes": ["The gap of these bands, 0.28 eV, is well under HSE06's with spin–orbit coupling, 0.92, so their edges may be other states than the real ones, or have other shapes.", "The remaining notes are on the crystal's structure and ground state.", "In r²SCAN, a gap as narrow as this crystal's is often half the real one, or less."], "on_the_method": {"known_error": "These bands' gap is far from HSE06's, which our tests don't cover, and a light band's mass can then be off by a factor of two or more."}}, "run_times": {"this_property": ["r²SCAN single point with band energies, 5 runs (12 atoms, 160 k-points): from 6 s (bands at 112 k-points) to 13 s (bands at 296 k-points) on 16 vCPUs (AMD EPYC), summing to 48 s.", "BoltzTraP2, band interpolation and Boltzmann transport (12 atoms, 4 bands, 624 irreducible k-points): 7 s on 4 vCPUs (AMD EPYC).", "Together these used 13 vCPU-minutes."]}}